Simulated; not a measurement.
{"formula": "Sr2Ga7Al", "space_group": "P-4m2", "property": "electric field gradients and quadrupole couplings", "method": {"name": "r²SCAN", "program": "dft", "known_error": "In our tests on 74 crystals, 83 quadrupole couplings of various elements lay typically 10% from the measured ones, and within 25% four times in five, though small ones can be far off."}, "notes": ["The gradients are for atoms at rest. Vzz is the tensor's principal value of largest size. A coupling is the size of eQVzz/h, for the isotope's tabulated quadrupole moment Q (Stone, IAEA, INDC(NDS)-0833, 2021). A site's number counts its element's sites in the structure's order."], "caution": "Some of these results are doubtful; see the notes after them.", "values": {"sites": {"Sr": {"Vzz_1e21_V_per_m2": 1.96, "asymmetry": 0.26, "isotope": "87Sr", "quadrupole_coupling_size_MHz": 14.4, "highest_NQR_line_MHz": 2.39}, "Ga1": {"Vzz_1e21_V_per_m2": -6.52, "asymmetry": 0.0, "isotope": "69Ga", "quadrupole_coupling_size_MHz": 26.9, "highest_NQR_line_MHz": 13.5}, "Ga2": {"Vzz_1e21_V_per_m2": -6.2, "asymmetry": 0.0, "isotope": "69Ga", "quadrupole_coupling_size_MHz": 25.6, "highest_NQR_line_MHz": 12.8}, "Ga3": {"Vzz_1e21_V_per_m2": -5.29, "asymmetry": 0.0, "isotope": "69Ga", "quadrupole_coupling_size_MHz": 21.9, "highest_NQR_line_MHz": 10.9}, "Ga4": {"Vzz_1e21_V_per_m2": 3.0, "asymmetry": 0.25, "isotope": "69Ga", "quadrupole_coupling_size_MHz": 12.4, "highest_NQR_line_MHz": 6.26}, "Ga5": {"Vzz_1e21_V_per_m2": -1.48, "asymmetry": 0.16, "isotope": "69Ga", "quadrupole_coupling_size_MHz": 6.14, "highest_NQR_line_MHz": 3.08}, "Al": {"Vzz_1e21_V_per_m2": -2.05, "asymmetry": 0.0, "Vzz_axis": "along c", "isotope": "27Al", "quadrupole_coupling_size_MHz": 7.26, "highest_NQR_line_MHz": 2.18}}}, "structure": {"cell": {"a": 4.413, "c": 10.764}, "sites": [["Sr", "2g", 0, 0.5, 0.2467], ["Ga", "1a", 0, 0, 0], ["Ga", "1b", 0.5, 0.5, 0], ["Ga", "1c", 0.5, 0.5, 0.5], ["Ga", "2g", 0, 0.5, 0.634], ["Ga", "2g", 0, 0.5, 0.8684], ["Al", "1d", 0, 0, 0.5]], "relaxed_in": "r²SCAN", "starting_structure": "a calculated one from the Alexandria database"}, "ground_state": {"method": "r²SCAN", "program": "dft", "energy_above_hull_meV_per_atom": 4, "magnetic_order": "none"}, "notes_on_the_results": {"notes": ["By Löwdin's projections, Al's p orbital along the axis of Vzz holds 0.74 electrons, and the two across it 0.59 each on average. These counts move charge from anions to cations, so they compare only between sites with like neighbours, and to about 0.03 electron. In our tests an imbalance of under 0.2 electron followed the gradient poorly.", "At Sr, Ga1, Ga2, Ga3, Ga4 and Ga5, a coarser mesh of k-points may change the gradient by up to a quarter, or by 0.04 × 10²¹ V/m² where it is small."]}, "run_times": {"this_property": ["r²SCAN single point with electric field gradients (10 atoms, 1,960 k-points): 24 s on 16 vCPUs (AMD EPYC).", "r²SCAN single point with electric field gradients (10 atoms, 864 k-points): 61 s on 4 vCPUs (AMD EPYC).", "r²SCAN single point (10 atoms, 432 k-points): 48 s on 4 vCPUs (AMD EPYC).", "Together these used 14 vCPU-minutes."]}}